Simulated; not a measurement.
{"formula": "Li2BaHfCl8", "space_group": "C2/m", "property": "spin–orbit splittings at the band edges", "method": {"name": "r²SCAN with spin–orbit coupling", "program": "dft", "known_error": "In our tests on 11 semiconductors with no atom heavier than tellurium, r²SCAN's split-off energies were typically 5% under the measured ones (in Carrier and Wei, arXiv:cond-mat/0403409), while its gaps are usually too narrow, and its spin splittings have had only one test against measurement (Sakano et al., arXiv:1205.3005)."}, "notes": ["The bands, and so the gap, were made self-consistent with spin–orbit coupling, with no atom moved.", "The crystal has an inversion, which with time reversal keeps every level twofold, so no band's spins are split.", "The remaining notes are on the crystal's structure and ground state.", "The gap of a halide in r²SCAN+rVV10 is typically 25 to 35% too narrow, by our tests."], "caution": "The crystal's structure or ground state is in some doubt; see the notes after the results.", "values": {"r²SCAN_gap_without_the_coupling_eV": 3.9, "r²SCAN_gap_with_the_coupling_eV": 3.87, "valence_top_at": "Γ", "conduction_bottom_at": "Γ", "valence_spin_splitting_meV": 0, "valence_spin_splitting_coefficient_α_eV_Å": 0, "conduction_spin_splitting_meV": 0, "conduction_spin_splitting_coefficient_α_eV_Å": 0}, "structure": {"cell": {"a": 9.252, "b": 7.973, "c": 8.677, "beta": 99.95}, "sites": [["Li", "4i", 0.452, 0, 0.7883], ["Ba", "2a", 0, 0, 0], ["Hf", "2c", 0, 0, 0.5], ["Cl", "4i", 0.2633, 0, 0.5175], ["Cl", "4i", 0.3234, 0, -0.0017], ["Cl", "8j", 0.0235, 0.2163, 0.7065]], "relaxed_in": "r²SCAN+rVV10", "starting_structure": "a calculated one from the Alexandria database"}, "ground_state": {"method": "r²SCAN+rVV10", "program": "dft", "energy_above_hull_meV_per_atom": 93, "magnetic_order": "none"}, "notes_on_the_results": {"notes": ["Without the coupling, neither edge is a threefold level that lies clear of the other bands, so no split-off energy is given.", "The remaining notes are on the crystal's structure and ground state.", "The crystal's relaxation moved far from the starting structure."]}, "run_times": {"this_property": ["r²SCAN single point, 2 runs (12 atoms): 13 s (30 k-points) and 24 s (128 k-points) on 4 vCPUs (Intel Xeon).", "r²SCAN single point with band energies (12 atoms, 30 k-points, bands at 77 k-points): 8 s on 16 vCPUs (Intel Xeon).", "r²SCAN single point with band energies (12 atoms, 30 k-points, bands at 5 k-points): 13 s on 4 vCPUs (Intel Xeon).", "r²SCAN+SOC single point with band energies (12 atoms, 30 k-points, with a search for the band edges over many further k-points): 26 s on 16 vCPUs (Intel Xeon).", "Together these used 12 vCPU-minutes."]}}